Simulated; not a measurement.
{"formula": "Ca2SnMoO6", "space_group": "P2_1/c", "property": "Bader charges", "method": {"name": "r²SCAN, with Bader's analysis of the density", "program": "our DFT code", "known_error": "In our tests on over 100 crystals, our DFT code's and VASP's mean charges of an element differed by 0.01 e in the median, and by about 0.3 e at most, in perchlorates, where our DFT code's match a calculation with all the electrons."}, "notes": ["A Bader charge is not an oxidation state: in a salt it's usually smaller, and in an alloy it also counts how the atoms share the space.", "Our own script averages the atoms' charges, and gives any maximum of the density on a bond between two like atoms of a non-metal or metalloid to those atoms.", "The values leave out spin–orbit coupling.", "The remaining notes are on the crystal's structure and ground state.", "r²SCAN can choose the wrong magnetic order, or give one to a crystal that really has none."], "caution": "The crystal's structure or ground state is in some doubt; see the notes after the results.", "structure": {"cell": {"a": 5.463, "b": 5.714, "c": 9.493, "beta": 124.65}, "sites": [["Ca", "4e", 0.2653, 0.0546, 0.7497], ["Sn", "2a", 0, 0, 0], ["Mo", "2d", 0.5, 0, 0.5], ["O", "4e", 0.1536, 0.0389, 0.2548], ["O", "4e", 0.2519, 0.6975, 0.05], ["O", "4e", 0.3552, 0.1972, 0.0544]], "relaxed_in": "r²SCAN", "starting_structure": "a calculated one from the Alexandria database"}, "values": {"mean_charges_e": {"Ca": 1.6, "Sn": 2.54, "Mo": 2.29, "O": -1.34}, "mean_basin_volumes_Å3": {"Ca": 11.5, "Sn": 9.8, "Mo": 10.5, "O": 13.1}}, "ground_state": {"method": "r²SCAN", "program": "our DFT code", "energy_above_hull_meV_per_atom": 87, "magnetic_order": "ferromagnetic"}, "notes_on_the_results": {"notes": ["The remaining notes are on the crystal's structure and ground state.", "Without a U, the gap in r²SCAN of a compound with moments on an open d shell can be several times too narrow."]}, "run_times": {"this_property": ["Our DFT code, r²SCAN single point with Bader charges (20 atoms, 192 k-points, spin-polarised): 43 s on 16 vCPUs (AMD EPYC)."]}}